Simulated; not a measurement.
{"formula": "Sc6MgAl3", "space_group": "P2_1/m", "property": "relaxed structure and formation energy", "method": {"name": "r²SCAN", "program": "dft", "known_error": "On alloys and other crystals with few anions or none in our tests, it missed measured formation enthalpies by 0.05 eV per atom and volumes by 1.5% on average. Its competing phases and elements may have used any of our builds. Put on one zero, their energies agreed within 0.13 meV per atom in nine of ten, but about one magnetic run in fifty ended in another state."}, "notes": ["A learned potential took the relaxation's first steps, and DFT finished it. No distortion of lower symmetry was looked for, except any that an order of spins or orbitals brings, so the crystal may be unstable against one.", "The hull is built from a list of measured and predicted phases of these elements, in the same method. Most of those were relaxed by a learned potential and then loosely by DFT, which in a few left the potential's cell as it was.", "In our tests the cohesive energies of 22 transition metals missed by 0.4 eV per atom on average, and a compound carries its elements' errors in proportion.", "The states at the Fermi level are averaged over about 0.1 eV.", "A label such as Sc1 counts that element's sites, in the structure's order.", "The formation energy is relative to hcp Sc (ferromagnetic in r²SCAN, unlike the real metal; the moments lower that metal by about 40 meV per Sc atom), hcp Mg and fcc Al.", "Our list of phases has no other structure of this formula, so none was compared."], "caution": "Some of these results are doubtful; see the notes after them.", "values": {"formation_energy_eV_per_atom": -0.293, "energy_above_hull_meV_per_atom": 52, "cohesive_energy_eV_per_atom": 3.96, "band_gap_eV": 0.0, "states_at_fermi_level_per_eV_per_atom": 0.78, "unenhanced_sommerfeld_coefficient_mJ_per_K2_per_mol_of_atoms": 1.83, "density_g_per_cm3": 2.95, "volume_Å3_per_atom": 21.13, "magnetic_order": "antiferromagnetic", "kind_of_order_is_decided_in_this_method": false, "net_moment_μB_per_formula_unit": 0.0, "dimensions_of_bonding": 3, "is_polar": false, "nearest_neighbours_Å": {"Sc–Al": 2.91, "Sc–Mg": 2.97, "Sc–Sc": 3.0}, "neighbours": {"Sc1": "7 Al at 2.97 to 3.25 Å and 5 Sc at 3.13 to 3.22 Å [anticuboctahedron]", "Sc2": "4 Al (1 at 2.91, 1 at 2.98 and 2 at 3.02 Å), 3 Mg (2 at 3.08 and 1 at 3.09 Å) and 7 Sc at 3.23 to 3.73 Å", "Sc3": "8 Sc at 3.00 to 3.29 Å and 4 Al (2 at 3.11, 1 at 3.14 and 1 at 3.39 Å)", "Sc4": "4 Al (3 at 2.94 and 1 at 3.17 Å), 1 Mg at 2.97 Å and 7 Sc (6 at 3.00 to 3.19 and 1 at 3.62 Å) [anticuboctahedron]", "Sc5": "4 Al (1 at 2.97, 2 at 2.98 and 1 at 3.18 Å), 3 Mg (2 at 3.09 and 1 at 3.10 Å) and 7 Sc (4 at 3.19 to 3.21 and 3 at 3.67 to 3.73 Å)", "Sc6": "5 Al at 2.92 to 3.05 Å, 1 Mg at 3.02 Å and 6 Sc at 3.14 to 3.62 Å", "Mg": "8 Sc at 2.97 to 3.10 Å, 2 Mg at 3.29 Å and 2 Al at 3.48 and 3.55 Å", "Al1": "8 Sc at 2.91 to 3.03 Å, 3 Al (2 at 3.19 and 1 at 3.31 Å) and 1 Mg at 3.48 Å [anticuboctahedron]", "Al2": "11 Sc at 2.94 to 3.25 Å and 1 Al at 3.31 Å [anticuboctahedron]", "Al3": "9 Sc at 2.92 to 3.39 Å and 2 Al at 3.19 Å"}, "lowest_mixture_of_other_formulas": [{"formula": "Sc2Al", "space_group": "P6_3/mmc", "share_of_atoms": 0.6, "formation_energy_eV_per_atom": -0.376, "structure_is_from": "the Materials Project"}, {"formula": "Sc2MgAl", "space_group": "Fm-3m", "share_of_atoms": 0.4, "formation_energy_eV_per_atom": -0.3, "structure_is_from": "the Materials Project"}], "energy_above_that_mixture_meV_per_atom": 52}, "structure": {"cell": {"a": 8.494, "b": 4.914, "c": 10.715, "beta": 109.15}, "sites": [["Sc", "2e", 0.0441, 0.25, 0.4204], ["Sc", "2e", 0.2309, 0.25, 0.0048], ["Sc", "2e", 0.361, 0.25, 0.3295], ["Sc", "2e", 0.4084, 0.25, 0.6198], ["Sc", "2e", 0.6682, 0.25, 0.2192], ["Sc", "2e", 0.843, 0.25, 0.8244], ["Mg", "2e", 0.54, 0.25, 0.9131], ["Al", "2e", 0.1226, 0.25, 0.7173], ["Al", "2e", 0.7273, 0.25, 0.5277], ["Al", "2e", 0.9603, 0.25, 0.1256]], "relaxed_in": "r²SCAN", "before_relaxation": {"source": "a calculated one from the Alexandria database", "space_group": "P2_1/m", "cell": {"a": 8.506, "b": 4.908, "c": 10.726, "beta": 109.23}, "sites": [["Sc", "2e", 0.0442, 0.25, 0.4202], ["Sc", "2e", 0.2313, 0.25, 0.0065], ["Sc", "2e", 0.3603, 0.25, 0.3303], ["Sc", "2e", 0.4076, 0.25, 0.6207], ["Sc", "2e", 0.6689, 0.25, 0.2185], ["Sc", "2e", 0.8426, 0.25, 0.8241], ["Mg", "2e", 0.5393, 0.25, 0.9135], ["Al", "2e", 0.1225, 0.25, 0.7175], ["Al", "2e", 0.7274, 0.25, 0.5265], ["Al", "2e", 0.9601, 0.25, 0.1253]]}}, "notes_on_the_results": {"notes": ["The magnetic order is undecided, since the lowest states are too close to rank with confidence. DFT often gives a metal weak moments that the real one lacks, so this one's may not be real."]}, "run_times": {"relaxation_and_ground_state": ["The learned potential PET-MAD, first guess at the structure, which DFT may not use (20 atoms): 23 s on 4 vCPUs (Intel Xeon).", "r²SCAN single point (20 atoms, 24 k-points, spin-polarised): 47 s on 4 vCPUs (Intel Xeon).", "r²SCAN single point, 17 runs: from 10 s (20 atoms, 120 k-points, light settings) to 1.9 min (20 atoms, 120 k-points, spin-polarised, light settings) on 16 vCPUs, summing to 15 min.", "r²SCAN relaxation (20 atoms, 96 k-points, spin-polarised, 6 steps): 1.7 min on 16 vCPUs (Intel Xeon).", "r²SCAN single point with band energies (40 atoms, 100 k-points, bands at 96 k-points, spin-polarised): 2.2 min on 16 vCPUs (AMD EPYC).", "Together these used 5.0 vCPU-hours."]}}